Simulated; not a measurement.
{"material": "amorphous Al₀.₆Sc₀.₄O₁.₅ on 4H-SiC", "family": "amorphous insulators on GaN and silicon carbide", "design": {"channel": "4H-SiC", "host": "Al", "guest": "Sc", "share": 0.4, "nitrogen": 0}, "what": "one periodic stack of amorphous Al₀.₆Sc₀.₄O₁.₅ and 4H-SiC(0001), with two interfaces", "formula": "Al25Sc17C120H24O75Si120", "method": "Quenched from the melt with the learned potential PET-MAD, and partly relaxed in r²SCAN with the channel's inner planes held. The barriers use this stack's line-up, HSE06 edges for the channel, and dielectric-dependent PBE0 edges for the vibrating glass. The channel is two mirrored halves, whose backs are capped with hydrogen and face each other across a gap.", "check_against_measurements": {"summary": "Barriers for holes were compared with 18 photoemission values from three groups, mostly of simple oxides on GaN. A change of insulator within one group's values was 0.63 eV off, against 1.03 eV for predicting no change, but among the metal oxides alone it was hardly better than predicting no change. Barriers for electrons failed the same check (1.6 eV off, no better than no change), and oxynitrides, the interface's own dipole and the other properties are unchecked.", "properties": {"barrier for holes": {"bar": "missed, with an error in a change of 0.63 eV, where 0.5 was allowed and predicting no change gives 1.03", "least_change_taken_as_resolved": "0.65 eV"}}, "failed": {"barrier for electrons": "an error in a change of 1.63 eV, against a bar of 0.50 and 1.60 for predicting no change"}}, "known_limit": "Against 12 measured cases on GaN and SiC, ten of this method's conduction edges were within about 0.8 eV, as often high as low. MgO's was about 3 eV too low, and that of an oxide of Al and Ti 1.5 eV too high. So a change in the barrier for electrons between insulators was no better than predicting none.", "caveats": ["By our own rule, a cell is partly crystallised if its cations' strongest Bragg peak is over half a perfect crystal's. Glassy ones have 0.15 to 0.4 of it, and some lie between.", "The hybrid's gaps of these glasses can miss those of real films by about 2 eV either way. Silica's is 9.9 eV against a measured 8.9 (Afanas'ev and Stesmans, 2000), and MgO's barriers on GaN are 2.3 eV for holes and 0.1 for electrons, against a measured 1.2 and 2.8 (Supardan and colleagues, 2019)."], "against_photoemission": "This very pair wasn't compared. In the check's Al₂O₃ on 4H-SiC, the insulator's conduction edge over the channel's valence edge is 0.82 eV below one group's measured value, and the barrier for holes is 0.71 eV above one group's measured value. This design may miss by another amount.", "quench_ps": 13.8, "partly_crystallised": false, "strongest_bragg_peak_of_the_cations": 0.247, "barriers_ev": {"electrons": 1.157, "holes": 2.217}, "r2scan_gap_at_one_k_point_ev": 2.397, "largest_force_left_ev_angstrom": 0.156, "structure_from_learned_potential": {"lattice_angstrom": [[9.228, 5.328, 0.0], [-9.228, 5.328, 0.0], [0.0, 0.0, 44.854]], "sites_fractional": [["Si", 0.0045, 0.5052, 0.6117], ["Si", 0.1675, 0.8378, 0.6112], ["Si", 0.9999, 0.0043, 0.611], ["Si", 0.167, 0.3371, 0.6107], ["Si", 0.3421, 0.6696, 0.6112], ["Si", 0.3286, 0.1652, 0.6123], ["Si", 0.5013, 0.5001, 0.6108], ["Si", 0.6687, 0.8349, 0.6106], ["Si", 0.5003, 0.0023, 0.6104], ["Si", 0.6679, 0.3395, 0.6122], ["Si", 0.8381, 0.6723, 0.6125], ["Si", 0.8324, 0.1721, 0.6107], ["C", 0.1723, 0.6712, 0.5983], ["C", 0.3336, 0.0021, 0.5973], ["C", 0.1668, 0.1699, 0.597], ["C", 0.3361, 0.5018, 0.5967], ["C", 0.5031, 0.837, 0.5966], ["C", 0.4987, 0.3325, 0.5981], ["C", 0.669, 0.6675, 0.5975], ["C", 0.833, 0.0041, 0.5973], ["C", 0.6654, 0.1714, 0.5973], ["C", 0.8359, 0.5039, 0.5981], ["C", 0.0015, 0.8367, 0.5967], ["C", 0.0004, 0.3373, 0.597], ["Si", 0.1676, 0.6674, 0.5554], ["Si", 0.333, 0.0004, 0.555], ["Si", 0.1667, 0.1671, 0.555], ["Si", 0.3339, 0.5002, 0.5547], ["Si", 0.5003, 0.8338, 0.5547], ["Si", 0.4996, 0.3329, 0.5553], ["Si", 0.6673, 0.6667, 0.5551], ["Si", 0.8333, 0.0007, 0.555], ["Si", 0.6663, 0.1678, 0.555], ["Si", 0.8337, 0.5007, 0.5554], ["Si", 0.0001, 0.8337, 0.555], ["Si", 0.9999, 0.3339, 0.5549], ["C", 0.1667, 0.5, 0.5409], ["C", 0.3333, 0.8333, 0.5409], ["C", 0.1667, 1.0, 0.5409], ["C", 0.3333, 0.3333, 0.5409], ["C", 0.5, 0.6667, 0.5409], ["C", 0.5, 0.1667, 0.5409], ["C", 0.6667, 0.5, 0.5409], ["C", 0.8333, 0.8333, 0.5409], ["C", 0.6667, 1.0, 0.5409], ["C", 0.8333, 0.3333, 0.5409], ["C", 0.0, 0.6667, 0.5409], ["C", 0.0, 0.1667, 0.5409], ["Si", 0.1667, 0.5, 0.4987], ["Si", 0.3333, 0.8333, 0.4987], ["Si", 0.1667, 1.0, 0.4987], ["Si", 0.3333, 0.3333, 0.4987], ["Si", 0.5, 0.6667, 0.4987], ["Si", 0.5, 0.1667, 0.4987], ["Si", 0.6667, 0.5, 0.4987], ["Si", 0.8333, 0.8333, 0.4987], ["Si", 0.6667, 1.0, 0.4987], ["Si", 0.8333, 0.3333, 0.4987], ["Si", 0.0, 0.6667, 0.4987], ["Si", 0.0, 0.1667, 0.4987], ["C", 0.1667, 0.6667, 0.4846], ["C", 0.3333, 0.0, 0.4846], ["C", 0.1667, 0.1667, 0.4846], ["C", 0.3333, 0.5, 0.4846], ["C", 0.5, 0.8333, 0.4846], ["C", 0.5, 0.3333, 0.4846], ["C", 0.6667, 0.6667, 0.4846], ["C", 0.8333, 0.0, 0.4846], ["C", 0.6667, 0.1667, 0.4846], ["C", 0.8333, 0.5, 0.4846], ["C", 0.0, 0.8333, 0.4846], ["C", 0.0, 0.3333, 0.4846], ["Si", 0.1667, 0.6667, 0.4425], ["Si", 0.3333, 0.0, 0.4425], ["Si", 0.1667, 0.1667, 0.4425], ["Si", 0.3333, 0.5, 0.4425], ["Si", 0.5, 0.8333, 0.4425], ["Si", 0.5, 0.3333, 0.4425], ["Si", 0.6667, 0.6667, 0.4425], ["Si", 0.8333, 0.0, 0.4425], ["Si", 0.6667, 0.1667, 0.4425], ["Si", 0.8333, 0.5, 0.4425], ["Si", 0.0, 0.8333, 0.4425], ["Si", 0.0, 0.3333, 0.4425], ["C", 1.0, 0.5, 0.4286], ["C", 0.1667, 0.8333, 0.4286], ["C", 0.0, 0.0, 0.4286], ["C", 0.1667, 0.3333, 0.4286], ["C", 0.3333, 0.6667, 0.4286], ["C", 0.3333, 0.1667, 0.4286], ["C", 0.5, 0.5, 0.4286], ["C", 0.6667, 0.8333, 0.4286], ["C", 0.5, 1.0, 0.4286], ["C", 0.6667, 0.3333, 0.4286], ["C", 0.8333, 0.6667, 0.4286], ["C", 0.8333, 0.1667, 0.4286], ["Si", 1.0, 0.5, 0.3864], ["Si", 0.1667, 0.8333, 0.3864], ["Si", 0.0, 0.0, 0.3864], ["Si", 0.1667, 0.3333, 0.3864], ["Si", 0.3333, 0.6667, 0.3864], ["Si", 0.3333, 0.1667, 0.3864], ["Si", 0.5, 0.5, 0.3864], ["Si", 0.6667, 0.8333, 0.3864], ["Si", 0.5, 1.0, 0.3864], ["Si", 0.6667, 0.3333, 0.3864], ["Si", 0.8333, 0.6667, 0.3864], ["Si", 0.8333, 0.1667, 0.3864], ["C", 0.1667, 0.6667, 0.3724], ["C", 0.3333, 0.0, 0.3724], ["C", 0.1667, 0.1667, 0.3724], ["C", 0.3333, 0.5, 0.3724], ["C", 0.5, 0.8333, 0.3724], ["C", 0.5, 0.3333, 0.3724], ["C", 0.6667, 0.6667, 0.3724], ["C", 0.8333, 0.0, 0.3724], ["C", 0.6667, 0.1667, 0.3724], ["C", 0.8333, 0.5, 0.3724], ["C", 0.0, 0.8333, 0.3724], ["C", 0.0, 0.3333, 0.3724], ["H", 0.1667, 0.6667, 0.3485], ["H", 0.3333, 0.0, 0.3485], ["H", 0.1667, 0.1667, 0.3485], ["H", 0.3333, 0.5, 0.3485], ["H", 0.5, 0.8333, 0.3485], ["H", 0.5, 0.3333, 0.3485], ["H", 0.6667, 0.6667, 0.3485], ["H", 0.8333, 0.0, 0.3485], ["H", 0.6667, 0.1667, 0.3485], ["H", 0.8333, 0.5, 0.3485], ["H", 0.0, 0.8333, 0.3485], ["H", 0.0, 0.3333, 0.3485], ["Si", 0.0073, 0.5019, 0.9988], ["Si", 0.1665, 0.8344, 0.0], ["Si", 0.9963, 0.0005, 0.001], ["Si", 0.1682, 0.3368, 0.0001], ["Si", 0.3373, 0.6765, 0.0001], ["Si", 0.3328, 0.1702, 0.0024], ["Si", 0.5027, 0.5036, 0.0013], ["Si", 0.668, 0.8412, 0.0], ["Si", 0.4984, 0.0055, 0.9988], ["Si", 0.6677, 0.3368, 0.9997], ["Si", 0.8339, 0.6685, 0.0004], ["Si", 0.8369, 0.1695, 0.0011], ["C", 0.1678, 0.6689, 0.0141], ["C", 0.3323, 0.0022, 0.0141], ["C", 0.1646, 0.1692, 0.0144], ["C", 0.3351, 0.5044, 0.0131], ["C", 0.5024, 0.8404, 0.0142], ["C", 0.5019, 0.337, 0.0152], ["C", 0.6677, 0.6715, 0.0136], ["C", 0.8328, 0.0027, 0.0153], ["C", 0.6679, 0.1699, 0.013], ["C", 0.8379, 0.5025, 0.013], ["C", 0.9999, 0.8347, 0.014], ["C", 0.003, 0.3363, 0.0143], ["Si", 0.1665, 0.6668, 0.0561], ["Si", 0.3332, 0.9999, 0.0562], ["Si", 0.1659, 0.1672, 0.0565], ["Si", 0.3335, 0.5007, 0.056], ["Si", 0.5005, 0.835, 0.0561], ["Si", 0.5006, 0.3341, 0.0567], ["Si", 0.6668, 0.6676, 0.0562], ["Si", 0.8329, 0.0003, 0.0567], ["Si", 0.6665, 0.1669, 0.0557], ["Si", 0.8346, 0.5004, 0.0557], ["Si", 1.0, 0.8333, 0.0562], ["Si", 0.0007, 0.334, 0.0563], ["C", 0.1667, 0.5, 0.07], ["C", 0.3333, 0.8333, 0.07], ["C", 0.1667, 1.0, 0.07], ["C", 0.3333, 0.3333, 0.07], ["C", 0.5, 0.6667, 0.07], ["C", 0.5, 0.1667, 0.07], ["C", 0.6667, 0.5, 0.07], ["C", 0.8333, 0.8333, 0.07], ["C", 0.6667, 1.0, 0.07], ["C", 0.8333, 0.3333, 0.07], ["C", 0.0, 0.6667, 0.07], ["C", 0.0, 0.1667, 0.07], ["Si", 0.1667, 0.5, 0.1123], ["Si", 0.3333, 0.8333, 0.1123], ["Si", 0.1667, 1.0, 0.1123], ["Si", 0.3333, 0.3333, 0.1123], ["Si", 0.5, 0.6667, 0.1123], ["Si", 0.5, 0.1667, 0.1123], ["Si", 0.6667, 0.5, 0.1123], ["Si", 0.8333, 0.8333, 0.1123], ["Si", 0.6667, 1.0, 0.1123], ["Si", 0.8333, 0.3333, 0.1123], ["Si", 0.0, 0.6667, 0.1123], ["Si", 0.0, 0.1667, 0.1123], ["C", 0.1667, 0.6667, 0.1263], ["C", 0.3333, 0.0, 0.1263], ["C", 0.1667, 0.1667, 0.1263], ["C", 0.3333, 0.5, 0.1263], ["C", 0.5, 0.8333, 0.1263], ["C", 0.5, 0.3333, 0.1263], ["C", 0.6667, 0.6667, 0.1263], ["C", 0.8333, 0.0, 0.1263], ["C", 0.6667, 0.1667, 0.1263], ["C", 0.8333, 0.5, 0.1263], ["C", 0.0, 0.8333, 0.1263], ["C", 0.0, 0.3333, 0.1263], ["Si", 0.1667, 0.6667, 0.1684], ["Si", 0.3333, 0.0, 0.1684], ["Si", 0.1667, 0.1667, 0.1684], ["Si", 0.3333, 0.5, 0.1684], ["Si", 0.5, 0.8333, 0.1684], ["Si", 0.5, 0.3333, 0.1684], ["Si", 0.6667, 0.6667, 0.1684], ["Si", 0.8333, 0.0, 0.1684], ["Si", 0.6667, 0.1667, 0.1684], ["Si", 0.8333, 0.5, 0.1684], ["Si", 0.0, 0.8333, 0.1684], ["Si", 0.0, 0.3333, 0.1684], ["C", 1.0, 0.5, 0.1823], ["C", 0.1667, 0.8333, 0.1823], ["C", 0.0, 0.0, 0.1823], ["C", 0.1667, 0.3333, 0.1823], ["C", 0.3333, 0.6667, 0.1823], ["C", 0.3333, 0.1667, 0.1823], ["C", 0.5, 0.5, 0.1823], ["C", 0.6667, 0.8333, 0.1823], ["C", 0.5, 1.0, 0.1823], ["C", 0.6667, 0.3333, 0.1823], ["C", 0.8333, 0.6667, 0.1823], ["C", 0.8333, 0.1667, 0.1823], ["Si", 1.0, 0.5, 0.2245], ["Si", 0.1667, 0.8333, 0.2245], ["Si", 0.0, 0.0, 0.2245], ["Si", 0.1667, 0.3333, 0.2245], ["Si", 0.3333, 0.6667, 0.2245], ["Si", 0.3333, 0.1667, 0.2245], ["Si", 0.5, 0.5, 0.2245], ["Si", 0.6667, 0.8333, 0.2245], ["Si", 0.5, 1.0, 0.2245], ["Si", 0.6667, 0.3333, 0.2245], ["Si", 0.8333, 0.6667, 0.2245], ["Si", 0.8333, 0.1667, 0.2245], ["C", 0.1667, 0.6667, 0.2386], ["C", 0.3333, 0.0, 0.2386], ["C", 0.1667, 0.1667, 0.2386], ["C", 0.3333, 0.5, 0.2386], ["C", 0.5, 0.8333, 0.2386], ["C", 0.5, 0.3333, 0.2386], ["C", 0.6667, 0.6667, 0.2386], ["C", 0.8333, 0.0, 0.2386], ["C", 0.6667, 0.1667, 0.2386], ["C", 0.8333, 0.5, 0.2386], ["C", 0.0, 0.8333, 0.2386], ["C", 0.0, 0.3333, 0.2386], ["H", 0.1667, 0.6667, 0.2625], ["H", 0.3333, 0.0, 0.2625], ["H", 0.1667, 0.1667, 0.2625], ["H", 0.3333, 0.5, 0.2625], ["H", 0.5, 0.8333, 0.2625], ["H", 0.5, 0.3333, 0.2625], ["H", 0.6667, 0.6667, 0.2625], ["H", 0.8333, 0.0, 0.2625], ["H", 0.6667, 0.1667, 0.2625], ["H", 0.8333, 0.5, 0.2625], ["H", 0.0, 0.8333, 0.2625], ["H", 0.0, 0.3333, 0.2625], ["O", 0.4676, 0.1343, 0.8879], ["Al", 0.9739, 0.1315, 0.835], ["Sc", 0.5131, 0.8686, 0.9342], ["O", 0.4981, 0.9995, 0.6475], ["Al", 0.6716, 0.5013, 0.946], ["O", 0.1635, 0.1127, 0.8075], ["O", 0.5043, 0.4917, 0.9633], ["Al", 0.0463, 0.0631, 0.9008], ["O", 0.6598, 0.8262, 0.6472], ["O", 0.4319, 0.2804, 0.696], ["O", 0.5616, 0.8111, 0.6966], ["O", 0.8695, 0.2975, 0.7514], ["Al", 0.1309, 0.0077, 0.8405], ["O", 0.6984, 0.5038, 0.9082], ["Sc", 0.876, 0.5217, 0.8872], ["O", 0.6949, 0.361, 0.7085], ["O", 0.451, 0.4026, 0.749], ["Al", 0.595, 0.4275, 0.6767], ["Sc", 0.4175, 0.7183, 0.7876], ["O", 0.0505, 0.9053, 0.7006], ["O", 0.1915, 0.5843, 0.7968], ["O", 0.9729, 0.9859, 0.9651], ["Al", 0.4674, 0.5485, 0.7252], ["Sc", 0.2019, 0.6926, 0.9317], ["O", 0.7254, 0.3563, 0.8628], ["O", 0.9041, 0.3518, 0.9087], ["Sc", 0.1998, 0.591, 0.6792], ["Al", 0.5388, 0.0581, 0.7785], ["O", 0.6759, 0.3591, 0.6496], ["O", 0.2816, 0.7921, 0.6985], ["O", 0.3373, 0.5092, 0.696], ["Al", 0.6508, 0.0088, 0.8341], ["O", 0.8131, 0.1733, 0.7026], ["O", 0.379, 0.5012, 0.8062], ["O", 0.4617, 0.6786, 0.7488], ["O", 0.0978, 0.1211, 0.8646], ["Sc", 0.4486, 0.8515, 0.7262], ["O", 0.3387, 0.8911, 0.9116], ["O", 0.0244, 0.6749, 0.9143], ["O", 0.8129, 0.1045, 0.8578], ["O", 0.0138, 0.51, 0.6484], ["Al", 0.0016, 0.8503, 0.6641], ["O", 0.2456, 0.627, 0.8524], ["O", 0.5301, 0.052, 0.7055], ["O", 0.8554, 0.6886, 0.649], ["O", 0.2311, 0.9239, 0.849], ["O", 0.6602, 0.0265, 0.7543], ["Al", 0.9899, 0.3234, 0.9416], ["Al", 0.4169, 0.7045, 0.8711], ["O", 0.9104, 0.4708, 0.8101], ["Al", 0.5303, 0.5313, 0.8286], ["O", 0.4962, 0.8985, 0.8589], ["O", 0.9297, 0.9242, 0.832], ["Al", 0.0006, 0.291, 0.7252], ["Al", 0.2312, 0.4954, 0.8267], ["Sc", 0.535, 0.341, 0.8807], ["O", 0.704, 0.0244, 0.9169], ["O", 0.3918, 0.8834, 0.773], ["Sc", 0.9958, 0.8253, 0.9355], ["Sc", 0.3482, 0.9931, 0.6768], ["O", 0.3312, 0.1876, 0.9663], ["Al", 0.7004, 0.1931, 0.7301], ["Al", 0.0629, 0.9681, 0.7812], ["O", 0.9862, 0.1775, 0.9168], ["Al", 0.5243, 0.6648, 0.6702], ["O", 0.3648, 0.6652, 0.6475], ["Al", 0.8335, 0.9993, 0.9411], ["Al", 0.3378, 0.3405, 0.9475], ["O", 0.8615, 0.1727, 0.9647], ["Al", 0.0466, 0.0256, 0.7254], ["Sc", 0.8539, 0.3532, 0.6756], ["O", 0.1692, 0.3454, 0.6468], ["O", 0.3161, 0.1539, 0.6489], ["Sc", 0.2658, 0.2866, 0.7751], ["O", 0.5628, 0.2077, 0.7566], ["O", 0.8176, 0.1784, 0.647], ["O", 0.9425, 0.6677, 0.8518], ["O", 0.9974, 0.9967, 0.6471], ["O", 0.6742, 0.863, 0.9634], ["O", 0.0308, 0.4888, 0.9623], ["Al", 0.7743, 0.9864, 0.7768], ["O", 0.386, 0.687, 0.9094], ["O", 0.6308, 0.8798, 0.8048], ["Sc", 0.6666, 0.0028, 0.6745], ["O", 0.8839, 0.9047, 0.913], ["O", 0.1621, 0.0131, 0.9172], ["O", 0.3899, 0.3053, 0.9144], ["O", 0.8184, 0.6594, 0.9634], ["O", 0.5091, 0.5012, 0.6482], ["O", 0.6084, 0.131, 0.8141], ["Sc", 0.2485, 0.2828, 0.6783], ["Sc", 0.0913, 0.6732, 0.8217], ["O", 0.1583, 0.8259, 0.9636], ["O", 0.486, 0.0106, 0.9625], ["O", 0.0784, 0.1874, 0.7083], ["O", 0.8788, 0.1286, 0.8013], ["O", 0.6626, 0.3504, 0.9637], ["O", 0.1864, 0.0785, 0.7527], ["O", 0.3458, 0.6999, 0.9644], ["O", 0.6057, 0.5794, 0.6985], ["O", 0.0361, 0.4396, 0.7023], ["O", 0.1779, 0.3411, 0.9619], ["Al", 0.8279, 0.1709, 0.8946], ["O", 0.7052, 0.5991, 0.814], ["Sc", 0.3662, 0.0862, 0.9288], ["Sc", 0.6974, 0.37, 0.8211], ["Al", 0.8727, 0.7402, 0.8248], ["O", 0.0255, 0.8004, 0.7978], ["O", 0.9112, 0.9568, 0.7587], ["O", 0.162, 0.8489, 0.6485], ["Sc", 0.985, 0.3543, 0.7886], ["Al", 0.5287, 0.3094, 0.7299], ["O", 0.5112, 0.624, 0.8581], ["Al", 0.3749, 0.9584, 0.8732], ["O", 0.1251, 0.3295, 0.7588], ["O", 0.0876, 0.324, 0.8289], ["O", 0.5009, 0.3575, 0.8373]]}, "structure_after_r2scan": {"lattice_angstrom": [[9.228, 5.328, 0.0], [-9.228, 5.328, 0.0], [0.0, 0.0, 44.854]], "sites_fractional": [["Si", 0.0013, 0.499, 0.6121], ["Si", 0.166, 0.8328, 0.6104], ["Si", 0.9996, 0.0005, 0.6108], ["Si", 0.1657, 0.333, 0.6107], ["Si", 0.3407, 0.6648, 0.611], ["Si", 0.3274, 0.1614, 0.6117], ["Si", 0.4998, 0.4963, 0.6095], ["Si", 0.667, 0.8301, 0.6103], ["Si", 0.4978, 0.9971, 0.6104], ["Si", 0.6666, 0.3355, 0.612], ["Si", 0.836, 0.6681, 0.6116], ["Si", 0.8299, 0.1663, 0.611], ["C", 0.17, 0.6658, 0.5985], ["C", 0.3324, 0.9982, 0.597], ["C", 0.1654, 0.1666, 0.5968], ["C", 0.334, 0.4976, 0.5963], ["C", 0.5017, 0.8331, 0.5965], ["C", 0.498, 0.329, 0.5976], ["C", 0.6675, 0.6641, 0.5968], ["C", 0.8322, 0.9999, 0.5974], ["C", 0.6638, 0.1673, 0.5974], ["C", 0.8346, 0.5001, 0.5979], ["C", 0.0004, 0.8333, 0.5963], ["C", 0.9985, 0.3323, 0.5973], ["Si", 0.1673, 0.6663, 0.5555], ["Si", 0.333, 0.9998, 0.5549], ["Si", 0.1664, 0.1667, 0.555], ["Si", 0.3334, 0.4995, 0.5546], ["Si", 0.5001, 0.8332, 0.5547], ["Si", 0.4995, 0.3321, 0.5551], ["Si", 0.6671, 0.6663, 0.5548], ["Si", 0.8332, 0.0001, 0.5551], ["Si", 0.6659, 0.1671, 0.5551], ["Si", 0.8336, 0.4999, 0.5554], ["Si", 1.0, 0.8333, 0.5548], ["Si", 0.9995, 0.333, 0.5551], ["C", 0.1667, 0.5, 0.5409], ["C", 0.3333, 0.8333, 0.5409], ["C", 0.1667, 1.0, 0.5409], ["C", 0.3333, 0.3333, 0.5409], ["C", 0.5, 0.6667, 0.5409], ["C", 0.5, 0.1667, 0.5409], ["C", 0.6667, 0.5, 0.5409], ["C", 0.8333, 0.8333, 0.5409], ["C", 0.6667, 1.0, 0.5409], ["C", 0.8333, 0.3333, 0.5409], ["C", 0.0, 0.6667, 0.5409], ["C", 0.0, 0.1667, 0.5409], ["Si", 0.1667, 0.5, 0.4987], ["Si", 0.3333, 0.8333, 0.4987], ["Si", 0.1667, 1.0, 0.4987], ["Si", 0.3333, 0.3333, 0.4987], ["Si", 0.5, 0.6667, 0.4987], ["Si", 0.5, 0.1667, 0.4987], ["Si", 0.6667, 0.5, 0.4987], ["Si", 0.8333, 0.8333, 0.4987], ["Si", 0.6667, 1.0, 0.4987], ["Si", 0.8333, 0.3333, 0.4987], ["Si", 0.0, 0.6667, 0.4987], ["Si", 0.0, 0.1667, 0.4987], ["C", 0.1667, 0.6667, 0.4846], ["C", 0.3333, 0.0, 0.4846], ["C", 0.1667, 0.1667, 0.4846], ["C", 0.3333, 0.5, 0.4846], ["C", 0.5, 0.8333, 0.4846], ["C", 0.5, 0.3333, 0.4846], ["C", 0.6667, 0.6667, 0.4846], ["C", 0.8333, 0.0, 0.4846], ["C", 0.6667, 0.1667, 0.4846], ["C", 0.8333, 0.5, 0.4846], ["C", 0.0, 0.8333, 0.4846], ["C", 0.0, 0.3333, 0.4846], ["Si", 0.1667, 0.6667, 0.4425], ["Si", 0.3333, 0.0, 0.4425], ["Si", 0.1667, 0.1667, 0.4425], ["Si", 0.3333, 0.5, 0.4425], ["Si", 0.5, 0.8333, 0.4425], ["Si", 0.5, 0.3333, 0.4425], ["Si", 0.6667, 0.6667, 0.4425], ["Si", 0.8333, 0.0, 0.4425], ["Si", 0.6667, 0.1667, 0.4425], ["Si", 0.8333, 0.5, 0.4425], ["Si", 0.0, 0.8333, 0.4425], ["Si", 0.0, 0.3333, 0.4425], ["C", 1.0, 0.5, 0.4286], ["C", 0.1667, 0.8333, 0.4286], ["C", 0.0, 0.0, 0.4286], ["C", 0.1667, 0.3333, 0.4286], ["C", 0.3333, 0.6667, 0.4286], ["C", 0.3333, 0.1667, 0.4286], ["C", 0.5, 0.5, 0.4286], ["C", 0.6667, 0.8333, 0.4286], ["C", 0.5, 1.0, 0.4286], ["C", 0.6667, 0.3333, 0.4286], ["C", 0.8333, 0.6667, 0.4286], ["C", 0.8333, 0.1667, 0.4286], ["Si", 1.0, 0.5, 0.3864], ["Si", 0.1667, 0.8333, 0.3864], ["Si", 0.0, 0.0, 0.3864], ["Si", 0.1667, 0.3333, 0.3864], ["Si", 0.3333, 0.6667, 0.3864], ["Si", 0.3333, 0.1667, 0.3864], ["Si", 0.5, 0.5, 0.3864], ["Si", 0.6667, 0.8333, 0.3864], ["Si", 0.5, 1.0, 0.3864], ["Si", 0.6667, 0.3333, 0.3864], ["Si", 0.8333, 0.6667, 0.3864], ["Si", 0.8333, 0.1667, 0.3864], ["C", 0.1667, 0.6667, 0.3724], ["C", 0.3333, 0.0, 0.3724], ["C", 0.1667, 0.1667, 0.3724], ["C", 0.3333, 0.5, 0.3724], ["C", 0.5, 0.8333, 0.3724], ["C", 0.5, 0.3333, 0.3724], ["C", 0.6667, 0.6667, 0.3724], ["C", 0.8333, 0.0, 0.3724], ["C", 0.6667, 0.1667, 0.3724], ["C", 0.8333, 0.5, 0.3724], ["C", 0.0, 0.8333, 0.3724], ["C", 0.0, 0.3333, 0.3724], ["H", 0.1667, 0.6667, 0.3485], ["H", 0.3333, 0.0, 0.3485], ["H", 0.1667, 0.1667, 0.3485], ["H", 0.3333, 0.5, 0.3485], ["H", 0.5, 0.8333, 0.3485], ["H", 0.5, 0.3333, 0.3485], ["H", 0.6667, 0.6667, 0.3485], ["H", 0.8333, 0.0, 0.3485], ["H", 0.6667, 0.1667, 0.3485], ["H", 0.8333, 0.5, 0.3485], ["H", 0.0, 0.8333, 0.3485], ["H", 0.0, 0.3333, 0.3485], ["Si", 0.0055, 0.4977, 0.9987], ["Si", 0.1659, 0.8327, 0.9996], ["Si", 0.9948, 0.9972, 0.0005], ["Si", 0.1677, 0.3346, 0.0004], ["Si", 0.3364, 0.6733, 0.0], ["Si", 0.3323, 0.1686, 0.0018], ["Si", 0.5012, 0.5004, 0.001], ["Si", 0.6678, 0.8391, 0.9994], ["Si", 0.4978, 0.0016, 0.9987], ["Si", 0.6668, 0.3332, 0.9997], ["Si", 0.832, 0.665, 0.0003], ["Si", 0.8355, 0.1663, 0.0011], ["C", 0.1667, 0.6668, 0.0137], ["C", 0.332, 0.0007, 0.0137], ["C", 0.164, 0.1663, 0.014], ["C", 0.3348, 0.5025, 0.0132], ["C", 0.5019, 0.8373, 0.014], ["C", 0.5009, 0.3344, 0.0149], ["C", 0.6665, 0.669, 0.0132], ["C", 0.8322, 0.0002, 0.0151], ["C", 0.6669, 0.1668, 0.013], ["C", 0.8369, 0.4997, 0.013], ["C", 0.999, 0.8318, 0.0137], ["C", 0.0018, 0.3333, 0.0143], ["Si", 0.1662, 0.6665, 0.0559], ["Si", 0.3331, 0.9997, 0.056], ["Si", 0.1656, 0.1664, 0.0562], ["Si", 0.3336, 0.5004, 0.056], ["Si", 0.5007, 0.8345, 0.0559], ["Si", 0.5003, 0.3335, 0.0565], ["Si", 0.6665, 0.6673, 0.0559], ["Si", 0.8327, 0.9997, 0.0565], ["Si", 0.6664, 0.1663, 0.0557], ["Si", 0.8346, 0.4999, 0.0556], ["Si", 0.9998, 0.8327, 0.056], ["Si", 0.0005, 0.3334, 0.0563], ["C", 0.1667, 0.5, 0.07], ["C", 0.3333, 0.8333, 0.07], ["C", 0.1667, 1.0, 0.07], ["C", 0.3333, 0.3333, 0.07], ["C", 0.5, 0.6667, 0.07], ["C", 0.5, 0.1667, 0.07], ["C", 0.6667, 0.5, 0.07], ["C", 0.8333, 0.8333, 0.07], ["C", 0.6667, 1.0, 0.07], ["C", 0.8333, 0.3333, 0.07], ["C", 0.0, 0.6667, 0.07], ["C", 0.0, 0.1667, 0.07], ["Si", 0.1667, 0.5, 0.1123], ["Si", 0.3333, 0.8333, 0.1123], ["Si", 0.1667, 1.0, 0.1123], ["Si", 0.3333, 0.3333, 0.1123], ["Si", 0.5, 0.6667, 0.1123], ["Si", 0.5, 0.1667, 0.1123], ["Si", 0.6667, 0.5, 0.1123], ["Si", 0.8333, 0.8333, 0.1123], ["Si", 0.6667, 1.0, 0.1123], ["Si", 0.8333, 0.3333, 0.1123], ["Si", 0.0, 0.6667, 0.1123], ["Si", 0.0, 0.1667, 0.1123], ["C", 0.1667, 0.6667, 0.1263], ["C", 0.3333, 0.0, 0.1263], ["C", 0.1667, 0.1667, 0.1263], ["C", 0.3333, 0.5, 0.1263], ["C", 0.5, 0.8333, 0.1263], ["C", 0.5, 0.3333, 0.1263], ["C", 0.6667, 0.6667, 0.1263], ["C", 0.8333, 0.0, 0.1263], ["C", 0.6667, 0.1667, 0.1263], ["C", 0.8333, 0.5, 0.1263], ["C", 0.0, 0.8333, 0.1263], ["C", 0.0, 0.3333, 0.1263], ["Si", 0.1667, 0.6667, 0.1684], ["Si", 0.3333, 0.0, 0.1684], ["Si", 0.1667, 0.1667, 0.1684], ["Si", 0.3333, 0.5, 0.1684], ["Si", 0.5, 0.8333, 0.1684], ["Si", 0.5, 0.3333, 0.1684], ["Si", 0.6667, 0.6667, 0.1684], ["Si", 0.8333, 0.0, 0.1684], ["Si", 0.6667, 0.1667, 0.1684], ["Si", 0.8333, 0.5, 0.1684], ["Si", 0.0, 0.8333, 0.1684], ["Si", 0.0, 0.3333, 0.1684], ["C", 1.0, 0.5, 0.1823], ["C", 0.1667, 0.8333, 0.1823], ["C", 0.0, 0.0, 0.1823], ["C", 0.1667, 0.3333, 0.1823], ["C", 0.3333, 0.6667, 0.1823], ["C", 0.3333, 0.1667, 0.1823], ["C", 0.5, 0.5, 0.1823], ["C", 0.6667, 0.8333, 0.1823], ["C", 0.5, 1.0, 0.1823], ["C", 0.6667, 0.3333, 0.1823], ["C", 0.8333, 0.6667, 0.1823], ["C", 0.8333, 0.1667, 0.1823], ["Si", 1.0, 0.5, 0.2245], ["Si", 0.1667, 0.8333, 0.2245], ["Si", 0.0, 0.0, 0.2245], ["Si", 0.1667, 0.3333, 0.2245], ["Si", 0.3333, 0.6667, 0.2245], ["Si", 0.3333, 0.1667, 0.2245], ["Si", 0.5, 0.5, 0.2245], ["Si", 0.6667, 0.8333, 0.2245], ["Si", 0.5, 1.0, 0.2245], ["Si", 0.6667, 0.3333, 0.2245], ["Si", 0.8333, 0.6667, 0.2245], ["Si", 0.8333, 0.1667, 0.2245], ["C", 0.1667, 0.6667, 0.2386], ["C", 0.3333, 0.0, 0.2386], ["C", 0.1667, 0.1667, 0.2386], ["C", 0.3333, 0.5, 0.2386], ["C", 0.5, 0.8333, 0.2386], ["C", 0.5, 0.3333, 0.2386], ["C", 0.6667, 0.6667, 0.2386], ["C", 0.8333, 0.0, 0.2386], ["C", 0.6667, 0.1667, 0.2386], ["C", 0.8333, 0.5, 0.2386], ["C", 0.0, 0.8333, 0.2386], ["C", 0.0, 0.3333, 0.2386], ["H", 0.1667, 0.6667, 0.2625], ["H", 0.3333, 0.0, 0.2625], ["H", 0.1667, 0.1667, 0.2625], ["H", 0.3333, 0.5, 0.2625], ["H", 0.5, 0.8333, 0.2625], ["H", 0.5, 0.3333, 0.2625], ["H", 0.6667, 0.6667, 0.2625], ["H", 0.8333, 0.0, 0.2625], ["H", 0.6667, 0.1667, 0.2625], ["H", 0.8333, 0.5, 0.2625], ["H", 0.0, 0.8333, 0.2625], ["H", 0.0, 0.3333, 0.2625], ["O", 0.4508, 0.112, 0.8922], ["Al", 0.957, 0.1091, 0.8372], ["Sc", 0.5104, 0.8539, 0.9338], ["O", 0.4906, 0.9857, 0.6474], ["Al", 0.6685, 0.4936, 0.9466], ["O", 0.1696, 0.0846, 0.8069], ["O", 0.5017, 0.4852, 0.9629], ["Al", 0.044, 0.058, 0.9013], ["O", 0.6571, 0.8173, 0.6468], ["O", 0.4338, 0.2686, 0.6948], ["O", 0.557, 0.7917, 0.6966], ["O", 0.8664, 0.2683, 0.7524], ["Al", 0.1234, 0.9927, 0.8413], ["O", 0.6915, 0.4849, 0.9087], ["Sc", 0.8751, 0.5051, 0.8895], ["O", 0.695, 0.3249, 0.7108], ["O", 0.4489, 0.3748, 0.7476], ["Al", 0.5801, 0.4153, 0.6738], ["Sc", 0.4105, 0.686, 0.7875], ["O", 0.0506, 0.886, 0.6995], ["O", 0.1943, 0.5591, 0.8004], ["O", 0.9687, 0.9774, 0.9648], ["Al", 0.4626, 0.5203, 0.7243], ["Sc", 0.19, 0.671, 0.9331], ["O", 0.7218, 0.2901, 0.8703], ["O", 0.9138, 0.3468, 0.9093], ["Sc", 0.1918, 0.554, 0.6776], ["Al", 0.5272, 0.0251, 0.7785], ["O", 0.6724, 0.3525, 0.6495], ["O", 0.2726, 0.7596, 0.697], ["O", 0.3325, 0.4833, 0.6953], ["Al", 0.6291, 0.9718, 0.8354], ["O", 0.8049, 0.1442, 0.7032], ["O", 0.3573, 0.4378, 0.8033], ["O", 0.4515, 0.6469, 0.7482], ["O", 0.0917, 0.1088, 0.8647], ["Sc", 0.4357, 0.82, 0.7259], ["O", 0.3267, 0.8648, 0.9125], ["O", 0.0148, 0.6634, 0.915], ["O", 0.7922, 0.079, 0.8577], ["O", 0.006, 0.4946, 0.6488], ["Al", 0.9988, 0.8404, 0.6629], ["O", 0.1918, 0.5911, 0.8564], ["O", 0.5157, 0.0206, 0.7059], ["O", 0.8511, 0.6831, 0.6479], ["O", 0.2171, 0.9065, 0.8518], ["O", 0.6541, 0.9993, 0.7552], ["Al", 0.9919, 0.3117, 0.9417], ["Al", 0.3702, 0.6748, 0.8716], ["O", 0.8955, 0.4284, 0.8112], ["Al", 0.5124, 0.5004, 0.8265], ["O", 0.4698, 0.868, 0.8596], ["O", 0.9267, 0.9077, 0.8334], ["Al", 0.9927, 0.2607, 0.7255], ["Al", 0.2324, 0.4679, 0.8308], ["Sc", 0.5233, 0.3192, 0.8852], ["O", 0.6978, 0.0271, 0.916], ["O", 0.383, 0.8488, 0.7726], ["Sc", 0.985, 0.8181, 0.9356], ["Sc", 0.3352, 0.9574, 0.6776], ["O", 0.3303, 0.184, 0.9652], ["Al", 0.6967, 0.1669, 0.7315], ["Al", 0.0605, 0.939, 0.7816], ["O", 0.9963, 0.1694, 0.9204], ["Al", 0.5225, 0.6533, 0.6695], ["O", 0.3635, 0.6552, 0.6472], ["Al", 0.8344, 0.0044, 0.9396], ["Al", 0.3326, 0.336, 0.9467], ["O", 0.8573, 0.1679, 0.9647], ["Al", 0.0397, 0.9972, 0.7258], ["Sc", 0.8455, 0.3327, 0.6769], ["O", 0.1689, 0.3406, 0.6471], ["O", 0.312, 0.1487, 0.6479], ["Sc", 0.2646, 0.2581, 0.774], ["O", 0.5491, 0.173, 0.7566], ["O", 0.81, 0.1656, 0.6472], ["O", 0.902, 0.619, 0.851], ["O", 0.0006, 0.9924, 0.647], ["O", 0.6737, 0.8612, 0.9625], ["O", 0.029, 0.4822, 0.9622], ["Al", 0.768, 0.9592, 0.7778], ["O", 0.3769, 0.6639, 0.9098], ["O", 0.6188, 0.8556, 0.8055], ["Sc", 0.6567, 0.9847, 0.6747], ["O", 0.8769, 0.8981, 0.9124], ["O", 0.1548, 0.9972, 0.9164], ["O", 0.3737, 0.3141, 0.9115], ["O", 0.8147, 0.6526, 0.9632], ["O", 0.5065, 0.4953, 0.6467], ["O", 0.5906, 0.096, 0.8152], ["Sc", 0.2368, 0.2544, 0.6771], ["Sc", 0.0674, 0.6287, 0.8231], ["O", 0.1618, 0.8295, 0.9628], ["O", 0.4829, 0.9993, 0.9623], ["O", 0.0704, 0.1582, 0.7084], ["O", 0.8754, 0.1031, 0.8016], ["O", 0.6617, 0.3441, 0.9637], ["O", 0.1794, 0.0433, 0.7521], ["O", 0.3439, 0.6943, 0.9642], ["O", 0.604, 0.5637, 0.6974], ["O", 0.0295, 0.4082, 0.7021], ["O", 0.1783, 0.3405, 0.9624], ["Al", 0.7854, 0.1782, 0.8906], ["O", 0.6817, 0.622, 0.8139], ["Sc", 0.3441, 0.0457, 0.933], ["Sc", 0.6969, 0.316, 0.8271], ["Al", 0.8577, 0.7217, 0.8253], ["O", 0.0109, 0.7691, 0.7994], ["O", 0.906, 0.93, 0.7596], ["O", 0.1586, 0.8401, 0.6474], ["Sc", 0.9877, 0.3234, 0.7889], ["Al", 0.5268, 0.2813, 0.7288], ["O", 0.4184, 0.5679, 0.8498], ["Al", 0.3589, 0.9402, 0.8753], ["O", 0.1211, 0.3017, 0.7583], ["O", 0.0764, 0.3001, 0.8307], ["O", 0.534, 0.3584, 0.8411]]}, "definitions": "The barrier for holes is the channel's valence edge less the insulator's, and that for electrons is the insulator's conduction edge less the channel's. By our own rule, the glass's valence edge passes over one filled level for every 20 anions, which in oxides usually puts it 0.2 to 0.7 eV under the highest, and with nitrogen can put it further. Its conduction edge passes over up to as many empty levels that are spread over fewer than ten atoms.", "run_times": ["r²SCAN and HSE06 on the channel's crystal (8 atoms): 8 s on 16 vCPUs (Intel Xeon).", "melt, quench and vibrations of the glass with PET-MAD, 6 runs (120 atoms): 1,468 to 2,858 s each on 4 vCPUs (AMD EPYC, Intel Xeon).", "r²SCAN relaxation of the glass in the DFT code, 6 runs (120 atoms): 139 to 681 s each on 16 vCPUs (AMD EPYC).", "levels of the glass in the DFT code, once with HSE06 and twice with dielectric-dependent PBE0, 6 runs (120 atoms): 236 to 462 s each on 16 vCPUs (AMD EPYC, Intel Xeon).", "melt and quench of the insulator on the channel with PET-MAD, 10 runs (285 atoms): 1,368 to 2,111 s each on 16 vCPUs (AMD EPYC).", "r²SCAN relaxation of the stack in the DFT code, 10 runs (381 atoms): 144 to 505 s each on 16 vCPUs (AMD EPYC, Intel Xeon)."]}